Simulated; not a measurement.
{"formula": "CaRh3GaSi", "space_group": "P-6m2", "property": "orbital make-up of the electronic states", "method": {"name": "r²SCAN, with Löwdin's projections of the states", "program": "our DFT code", "known_error": "In our tests on 61 crystals, our DFT code and VASP agreed within 0.05 eV on a centre and 1 point on a share nine times in ten, but another choice of orbitals often changes a share by 10 to 60% of itself, and typically moves a centre by 0.1 eV, or by 0.3 for an early metal's d and 0.7 for a metal's p."}, "notes": ["Our DFT code projects the states on free atoms' orbitals, made orthogonal by Löwdin's method, and our own script averages over energy, so counts and shares are approximate.", "A shell's centre is the mean energy of the middle 80% of its filled states, over all its element's atoms, and its marks are the means around their 10% and 90% points. Its count includes its share of the bonds, so a formally empty shell has one too.", "Energies are from the Fermi level, and states are counted down to −12 eV, or −17 for Ga 4s, Ga 4p and Si 3p. A shell may have gaps between its marks, so its centre is a mean and needn't be a level. Weight in a distant band can pull a mark far out, and the centre too.", "Densities of states are of both spins, and are converged to about 5%, except beside narrow peaks and in dips. Those at the Fermi level are averaged over about 0.1 eV, so beside a steep edge they take in its tail.", "The rest of the states lies in shells that aren't named, such as most elements' outer s, or in no orbital, as between the atoms. Most metals' empty p shells aren't projected on, so their neighbours' counts and shares take in part of that weight.", "The empty d shell of Ca is projected on for the shares, and not for the counts.", "The d shell of Ca is wide enough to take in part of the neighbours' states, so its weight at the Fermi level can be too high."], "values": {"filled_shells": {"Rh 4d": {"electrons_per_atom": 8.5, "centre_eV": -2.46, "lower_mark_eV": -4.8, "upper_mark_eV": -0.9}, "Ga 4s": {"electrons_per_atom": 1.2, "centre_eV": -6.98, "lower_mark_eV": -8.5, "upper_mark_eV": -2.7}, "Ga 4p": {"electrons_per_atom": 2.2, "centre_eV": -3.25, "lower_mark_eV": -6.1, "upper_mark_eV": -0.7}, "Si 3p": {"electrons_per_atom": 2.7, "centre_eV": -4.01, "lower_mark_eV": -6.0, "upper_mark_eV": -1.2}}, "states_at_the_fermi_level_per_eV_per_atom": 0.43, "mean_states_per_eV_per_atom_in_ranges_from_the_fermi_level": {"−1.5 to 0 eV": 0.98, "−0.3 to 0 eV": 0.41, "0 to 0.3 eV": 0.42, "0 to 1.5 eV": 0.31}, "shares_at_the_fermi_level_percent": {"Rh 4d": 54, "Ga 4p": 14, "Si 3p": 12, "Ca 3d": 6, "Ga 4s": 2, "the rest": 12}, "states_at_the_fermi_level_per_eV_per_atom_of_its_element": {"Ca 3d": 0.15, "Rh 4d": 0.47, "Ga 4s": 0.052, "Ga 4p": 0.35, "Si 3p": 0.32}}, "structure": {"cell": {"a": 5.644, "c": 3.615}, "sites": [["Ca", "1a", 0, 0, 0], ["Rh", "3k", 0.5043, 0.4957, 0.5], ["Ga", "1c", "1/3", "2/3", 0], ["Si", "1e", "2/3", "1/3", 0]], "relaxed_in": "r²SCAN", "starting_structure": "a calculated one from the Open Quantum Materials Database"}, "ground_state": {"method": "r²SCAN", "program": "our DFT code", "energy_above_hull_meV_per_atom": 13, "magnetic_order": "none"}, "notes_on_the_results": {"notes": ["Within 1.5 eV of the Fermi level the density of states, per eV and atom and averaged over about 0.1 eV, is highest (1.56) at the lower end of that range. Within 1.5 eV of the Fermi level it is lowest (0.19) at +0.95 eV."]}, "run_times": {"this_property": ["Our DFT code, r²SCAN single point with density of states, 2 runs (6 atoms, 490 k-points, 3,528-point k-mesh for the density of states): 39 to 41 s each on 4 vCPUs (AMD EPYC).", "Of these, the runs added for the analysis of the shells (methods run: r²SCAN) used 2.6 vCPU-minutes.", "Of these, the runs added for the analysis of the Fermi level (methods run: r²SCAN) used 2.7 vCPU-minutes.", "A calculation may also rest on runs that weren't added for it."]}}